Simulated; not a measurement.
{"formula": "C11H11N3O", "space_group": "P2_1", "property": "spin–orbit splittings at the band edges", "method": {"name": "r²SCAN with spin–orbit coupling", "program": "dft", "known_error": "In our tests on 11 semiconductors with no atom heavier than tellurium, r²SCAN's split-off energies were typically 5% under the measured ones (in Carrier and Wei, arXiv:cond-mat/0403409), while its gaps are usually too narrow, and its spin splittings have had only one test against measurement (Sakano et al., arXiv:1205.3005)."}, "notes": ["The bands, and so the gap, were made self-consistent with spin–orbit coupling, with no atom moved.", "Coordinates of k are in the reciprocal axes of the conventional cell.", "The remaining notes are on the crystal's structure and ground state.", "In a crystal of molecules, the gap in r²SCAN+rVV10 was typically 35 to 45% narrower than by G₀W₀ in our tests."], "values": {"r²SCAN_gap_without_the_coupling_eV": 2.34, "r²SCAN_gap_with_the_coupling_eV": 2.34, "valence_top_at": "near k = (0.12, 0, −0.19)", "conduction_bottom_at": "zone-boundary point k = (0.5, 0, −0.5)", "valence_spin_splitting_meV": 0, "conduction_spin_splitting_meV": 0, "conduction_spin_splitting_coefficient_α_eV_Å": "under 0.05"}, "structure": {"cell": {"a": 7.883, "b": 7.318, "c": 8.233, "beta": 94.74}, "sites": [["C", "2a", 0.0299, 0, 0.1927], ["C", "2a", 0.0615, 0.8327, 0.7661], ["C", "2a", 0.091, 0.3788, 0.3416], ["C", "2a", 0.0948, 0.653, 0.833], ["C", "2a", 0.1532, 0.2639, 0.4689], ["C", "2a", 0.1707, 0.5487, 0.3277], ["C", "2a", 0.2428, 0.6267, 0.9284], ["C", "2a", 0.2887, 0.3158, 0.5761], ["C", "2a", 0.3068, 0.6023, 0.4339], ["C", "2a", 0.3606, 0.7722, 0.9621], ["C", "2a", 0.3689, 0.4853, 0.5606], ["H", "2a", -0.0018, 0.3946, 0.8991], ["H", "2a", 0.0225, 0.9364, 0.3119], ["H", "2a", 0.092, 0.1347, 0.4901], ["H", "2a", 0.1602, 0.0482, 0.1872], ["H", "2a", 0.1221, 0.6408, 0.2321], ["H", "2a", 0.2754, 0.4946, 0.9817], ["H", "2a", 0.3317, 0.2262, 0.6756], ["H", "2a", 0.3876, 0.0493, 0.9169], ["H", "2a", 0.3635, 0.7359, 0.4207], ["H", "2a", 0.4494, 0.159, 0.3351], ["H", "2a", 0.4839, -0.0369, 0.2259], ["O", "2a", 0.5003, 0.7617, 0.0469], ["N", "2a", 0.1673, 0.9693, 0.8007], ["N", "2a", 0.3093, 0.9366, 0.8957], ["N", "2a", 0.5065, 0.5298, 0.6659]], "relaxed_in": "r²SCAN+rVV10", "starting_structure": "a measured one from the Crystallography Open Database"}, "ground_state": {"method": "r²SCAN+rVV10", "program": "dft", "energy_above_hull_meV_per_atom": 193, "magnetic_order": "none"}, "notes_on_the_results": {"notes": ["Without the coupling, neither edge is a threefold level that lies clear of the other bands, so no split-off energy is given.", "Spins at the valence edge: the band's two branches lie within 1 meV of each other. The edge lies 0.168 Å⁻¹ from Γ, where time reversal makes them meet, and 2.3 meV higher than the band there. That is more than the splitting, so the edge has been moved by something else, and no linear coefficient describes it.", "Spins at the conduction edge: the band's two branches lie within 1 meV of each other. Near the zone-boundary point k = (0.5, 0, −0.5) they have no splitting that is linear in k, or one with a coefficient under 0.05 eV Å.", "The remaining notes are on the crystal's structure and ground state.", "Its volume ends 7% smaller and its cell's c ends 8% shorter than in the measured structure from which it began. The calculation leaves out thermal and zero-point expansion."]}, "run_times": {"this_property": ["r²SCAN single point, 2 runs (52 atoms): 11 s (24 k-points) and 19 s (90 k-points) on 16 vCPUs (AMD EPYC).", "r²SCAN single point with band energies, 2 runs (52 atoms, 24 k-points): 16 s (bands at 25 k-points) and 23 s (bands at 77 k-points) on 16 vCPUs (AMD EPYC).", "r²SCAN+SOC single point with band energies (52 atoms, 24 k-points, with a search for the band edges over many further k-points): 96 s on 16 vCPUs (AMD EPYC).", "Together these used 44 vCPU-minutes."]}}